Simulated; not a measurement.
{"formula": "NH4ZrF5·H2O", "space_group": "P2_1/c", "property": "relaxed structure and formation energy", "method": {"name": "r²SCAN+rVV10", "program": "dft", "known_error": "On molecular and organic crystals with hydrogen in our tests, none with a Hubbard U, it put 14 formation energies 0.1 eV per atom below their measured enthalpies, and made volumes 5% too small, on average. Its competing phases and elements may have used any of our builds. Put on one zero, their energies agreed within 0.13 meV per atom in nine of ten, but about one magnetic run in fifty ended in another state."}, "notes": ["The hull is built from a list of measured and predicted phases of these elements, in the same method. Most of those were relaxed by a learned potential and then loosely by DFT, which in a few left the potential's cell as it was.", "In our tests the cohesive energies of 22 transition metals missed by 0.4 eV per atom on average, and a compound carries its elements' errors in proportion.", "The formation energy leaves out zero-point energy, which matters with so much hydrogen, and in our tests those of compounds rich in N–H bonds lay 0.06 to 0.19 eV per atom below their measured enthalpies.", "A label such as H1 counts that element's sites, in the structure's order.", "Our list of phases has no other structure of this formula, so none was compared.", "The gap in r²SCAN+rVV10 is typically 20 to 30% too narrow, by our tests."], "values": {"formation_energy_eV_per_atom": -2.134, "energy_above_hull_meV_per_atom": 0, "cohesive_energy_eV_per_atom": 4.42, "band_gap_eV": 6.59, "gap_is_direct": true, "least_direct_gap_eV": 6.59, "density_g_per_cm3": 2.86, "volume_Å3_per_atom": 9.2, "magnetic_order": "none", "dimensions_of_bonding": 1, "is_polar": false, "nearest_neighbours_Å": {"H–O": 0.98, "N–H": 1.02, "H–F": 1.6, "Zr–F": 2.03}, "neighbours": {"N": "4 H (1 at 1.02 and 3 at 1.03 Å)", "H1, H2 and H3": "1 N at 1.03 Å, facing 1 F at 1.75 to 1.92 Å (N–H···F 143 to 173°)", "H4": "1 N at 1.02 Å, facing 1 F at 2.20 Å (N–H···F 147°)", "H5 and H6": "1 O at 0.98 Å, facing 1 F at 1.60 to 1.64 Å (O–H···F 163 to 168°)", "Zr": "7 F at 2.03 to 2.23 Å and 1 O at 2.25 Å", "O": "2 H at 0.98 Å (105° apart) and 1 Zr at 2.25 Å", "F1 and F5": "2 Zr at 2.09 to 2.23 Å (112° apart)", "F2, F3 and F4": "1 H at 1.60 to 1.75 Å (bonded to another atom) and 1 Zr at 2.03 to 2.08 Å"}, "shortest_distances_of_other_pairs_Å": {"Zr–Zr": 3.57}, "lowest_mixture_of_other_formulas": [{"formula": "(NH4)2ZrF6", "space_group": "P-3m1", "share_of_atoms": 0.607, "formation_energy_eV_per_atom": -1.899, "structure_is_from": "OQMD"}, {"formula": "ZrF4·3H2O", "space_group": "P-1", "share_of_atoms": 0.333, "formation_energy_eV_per_atom": -2.16, "structure_is_from": "the Materials Project"}, {"formula": "ZrF4", "space_group": "P2_1/c", "share_of_atoms": 0.059, "formation_energy_eV_per_atom": -4.088, "structure_is_from": "the Materials Project"}], "energy_above_that_mixture_meV_per_atom": -18}, "measured": ["Measured at an unlisted temperature: a = 6.761 Å, b = 7.529 Å, c = 11.452 Å and β = 113.55° (Koordinatsionnaya Khimiya 17, 1635, 1991; COD 1535490). The relaxed volume is 3.5% smaller. In the measured cell, the relaxed fractional coordinates put every atom but H within 0.09 Å of its measured place, and every H within 0.77 Å. A measured place of H is often rough, above all where it was found with X-rays, which hardly see H and put it too near the atom that it is bonded to.", "Measured on NH4ZrF5(H2O) (phase not stated): formation enthalpy -652 kcal/mol, or -2.02 eV/atom.", "Measured on NH4ZrF5(H2O) (phase not stated): formation enthalpy -652 kcal/mol.", "Measured: volume 9.54 Å³/atom (diffraction)."], "structure": {"cell": {"a": 6.703, "b": 7.45, "c": 11.175, "beta": 112.54}, "sites": [["N", "4e", 0.0875, 0.0681, 0.3588], ["H", "4e", 0.0441, 0.5924, 0.1177], ["H", "4e", 0.1362, 0.5644, 0.8725], ["H", "4e", 0.0402, 0.1005, 0.2627], ["H", "4e", 0.2095, 0.1516, 0.413], ["H", "4e", 0.4757, 0.5475, 0.1954], ["H", "4e", 0.5064, 0.6605, 0.8069], ["Zr", "4e", 0.2783, 0.5555, 0.5456], ["O", "4e", 0.4264, 0.553, 0.7637], ["F", "4e", 0.006, 0.5764, 0.5957], ["F", "4e", 0.1899, 0.7049, 0.3818], ["F", "4e", 0.2888, 0.6806, 0.1081], ["F", "4e", 0.2996, 0.2036, 0.1067], ["F", "4e", 0.3955, 0.1042, 0.9164]], "relaxed_in": "r²SCAN+rVV10", "before_relaxation": {"source": "a measured one from the Crystallography Open Database", "space_group": "P2_1/c", "cell": {"a": 6.761, "b": 7.529, "c": 11.452, "beta": 113.55}, "sites": [["N", "4e", 0.0958, 0.0712, 0.3563], ["H", "4e", 0.0595, 0.587, 0.1851], ["H", "4e", 0.0959, 0.5692, 0.8956], ["H", "4e", 0.1593, 0.0712, 0.2907], ["H", "4e", 0.1924, 0.1619, 0.4414], ["H", "4e", 0.4592, 0.5337, 0.198], ["H", "4e", 0.4948, 0.6545, 0.8256], ["Zr", "4e", 0.2789, 0.5571, 0.5439], ["O", "4e", 0.4337, 0.5528, 0.7591], ["F", "4e", 0.0098, 0.5728, 0.5942], ["F", "4e", 0.1924, 0.7026, 0.384], ["F", "4e", 0.2884, 0.6851, 0.1059], ["F", "4e", 0.301, 0.1992, 0.1036], ["F", "4e", 0.3959, 0.1008, 0.9173]]}}, "notes_on_the_results": {"notes": ["DFT reaches this structure both by itself and after a learned potential has taken the relaxation's first steps. No distortion of lower symmetry was looked for, except any that an order of spins or orbitals brings, so the crystal may be unstable against one.", "Through its 1 O and 7 F, Zr shares edges with 2 Zr. That count leaves out N.", "The strongest bonds, judged by their lengths, form chains and separate NH₄ groups, and the shortest contact between those is H–F at 1.60 Å. That joins two of one kind of part, and not parts of different kinds. Between atoms other than H it is O–F at 2.57 Å.", "The formation energy is relative to N₂ molecules, H₂ molecules, ω-Zr (lower in r²SCAN+rVV10 than its usual form), O₂ molecules and F₂ molecules.", "No moments survive from a start with parallel spins.", "The band gap is direct, at Γ. The conduction bands are as low at the zone-boundary point k = (0, 0.5, 0), to within 0.01 eV. Here k is in the reciprocal axes of the conventional cell."]}, "run_times": {"relaxation_and_ground_state": ["The learned potential PET-MAD, first guess at the structure, which DFT may not use (56 atoms): 42 s on 4 vCPUs (AMD EPYC).", "r²SCAN+rVV10 single point, 2 runs (56 atoms, 24 k-points, spin-polarised): 16 to 17 s each on 16 vCPUs (AMD EPYC).", "r²SCAN+rVV10 relaxation, 4 runs (56 atoms): from 13 s (12 k-points, 3 steps) to 42 s (12 k-points, 13 steps) on 16 vCPUs (AMD EPYC), summing to 2.0 min.", "r²SCAN+rVV10 single point with band energies, 2 runs (56 atoms, 24 k-points): 13 s (bands at 20 k-points) and 21 s (bands at 55 k-points) on 16 vCPUs (AMD EPYC).", "Together these used 53 vCPU-minutes."]}}